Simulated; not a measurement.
{"formula": "La2AgAu3", "space_group": "Fmmm", "property": "Mössbauer parameters", "of": {"nucleus": "197Au"}, "method": {"name": "r²SCAN", "program": "dft", "known_error": "Those of linear gold(I) were 11 to 38% too small, and those of square-planar gold(III) up to 1.9 mm/s off, most of all where the measured one is near zero."}, "notes": ["Spin–orbit coupling is left out, which can move the gradients at and beside Au. In our tests it moved some heavy elements' by next to nothing, and Bi's in Bi₂Se₃ by over half.", "The line was fitted to shifts from −1.47 to +2.45 mm/s, so one outside that range may be further off."], "values": {"sites": {"Au1": {"isomer_shift_mm_per_s": null, "quadrupole_splitting_mm_per_s": 3.54, "Vzz_1e21_V_per_m2": 33.3, "asymmetry": 0.12, "Vzz_axis": "along a"}, "Au2": {"isomer_shift_mm_per_s": null, "quadrupole_splitting_mm_per_s": 3.52, "Vzz_1e21_V_per_m2": 33.1, "asymmetry": 0.13, "Vzz_axis": "along a"}}}, "structure": {"cell": {"a": 7.447, "b": 9.51, "c": 16.504}, "sites": [["La", "8f", 0.25, 0.25, 0.25], ["La", "8g", 0.2482, 0, 0], ["Ag", "8i", 0, 0, 0.3333], ["Au", "8i", 0, 0, 0.1681], ["Au", "16m", 0, 0.2476, 0.4161]], "relaxed_in": "r²SCAN", "starting_structure": "a calculated one from the Open Quantum Materials Database"}, "ground_state": {"method": "r²SCAN", "program": "dft", "energy_above_hull_meV_per_atom": 8, "magnetic_order": "none"}, "notes_on_the_results": {"notes": ["The parameters are for atoms at rest. Velocities are for the γ ray of 77.3 keV. The splitting has the sign of eQVzz, for the ground level's tabulated quadrupole moment Q of +547 mb (Stone, IAEA, INDC(NDS)-0833, 2021). A site's number counts its element's sites in the structure's order.", "At Au1 the isomer shift comes out as +5.20 mm/s.", "At Au2 the isomer shift comes out as +5.19 mm/s.", "By Löwdin's projections in the DFT code, Au1's d orbitals hold 9.66 electrons, and dxy + dx²−y² − (dxz + dyz)/2 − dz² is −0.02, with z along the axis of Vzz; Au2's d orbitals hold 9.66 electrons, and dxy + dx²−y² − (dxz + dyz)/2 − dz² is −0.02, with z along the axis of Vzz. These counts move charge from anions to cations, so they compare only between sites with like neighbours, and to about 0.03 electron. A positive imbalance makes Vzz more positive, but uneven p orbitals, which aren't counted, often outweigh it.", "The isomer shift is against a source in Pt, from the density at the nucleus by a straight line that is fitted to the measured shifts of 12 sites. It misses those by nearly a fifth of their range, so the shift isn't given as a value."]}, "run_times": {"this_property": ["r²SCAN single point with electric field gradients (12 atoms, 720 k-points): 81 s on 4 vCPUs (Intel Xeon).", "r²SCAN single point with electric field gradients on a coarser k-mesh as a check (12 atoms, 320 k-points): 29 s on 4 vCPUs (Intel Xeon).", "r²SCAN single point (12 atoms, 320 k-points): 20 s on 16 vCPUs (AMD EPYC).", "Together these used 13 vCPU-minutes."]}}